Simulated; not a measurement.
{"formula": "CaMgAl", "space_group": "Pmmn", "property": "Bader charges", "method": {"name": "r²SCAN, with Bader's analysis of the density", "program": "our DFT code", "known_error": "In our tests on over 100 crystals, our DFT code's and VASP's mean charges of an element differed by 0.01 e in the median, and by about 0.3 e at most, in perchlorates, where our DFT code's match a calculation with all the electrons."}, "notes": ["A Bader charge is not an oxidation state: in a salt it's usually smaller, and in an alloy it also counts how the atoms share the space.", "Our own script averages the atoms' charges, and gives any maximum of the density on a bond between two like atoms of a non-metal or metalloid to those atoms.", "Electrons between the atoms, as in an electride, count as an atom's unless the density has a maximum there."], "values": {"mean_charges_e": {"Ca": 1.32, "Mg": 1.29, "Al": -2.61}, "mean_basin_volumes_Å3": {"Ca": 16.8, "Mg": 9.4, "Al": 52.2}}, "structure": {"origin_choice": 2, "cell": {"a": 4.184, "b": 4.599, "c": 8.15}, "sites": [["Ca", "2a", 0.25, 0.25, 0.1513], ["Mg", "2b", 0.25, 0.75, 0.5086], ["Al", "2a", 0.25, 0.25, 0.7393]], "relaxed_in": "r²SCAN", "starting_structure": "a calculated one from the Alexandria database"}, "ground_state": {"method": "r²SCAN", "program": "our DFT code", "energy_above_hull_meV_per_atom": 70, "magnetic_order": "none"}, "notes_on_the_results": {"notes": ["The remaining notes are on the crystal's structure and ground state.", "Another structure of this formula, one from Alexandria in space group Imma, lies 35 meV per atom below the crystal."]}, "run_times": {"this_property": ["Our DFT code, r²SCAN single point with Bader charges (6 atoms, 540 k-points): 19 s on 4 vCPUs (Intel Xeon)."]}}